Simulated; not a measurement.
{"formula": "Sc4CBi2", "space_group": "I4/mmm", "property": "Bader charges", "method": {"name": "r²SCAN, with Bader's analysis of the density", "program": "our DFT code", "known_error": "In our tests on over 100 crystals, our DFT code's and VASP's mean charges of an element differed by 0.01 e in the median, and by about 0.3 e at most, in perchlorates, where our DFT code's match a calculation with all the electrons."}, "notes": ["A Bader charge is not an oxidation state: in a salt it's usually smaller, and in an alloy it also counts how the atoms share the space.", "Our own script averages the atoms' charges, and gives any maximum of the density on a bond between two like atoms of a non-metal or metalloid to those atoms.", "Electrons between the atoms, as in an electride, count as an atom's unless the density has a maximum there.", "The values leave out spin–orbit coupling."], "caution": "The crystal's structure or ground state is in some doubt; see the notes after the results.", "structure": {"cell": {"a": 4.503, "c": 15.111}, "sites": [["Sc", "4c", 0, 0.5, 0], ["Sc", "4e", 0, 0, 0.1494], ["C", "2a", 0, 0, 0], ["Bi", "4e", 0, 0, 0.3529]], "relaxed_in": "r²SCAN", "starting_structure": "a calculated one from the Open Quantum Materials Database"}, "values": {"mean_charges_e": {"Sc": 1.49, "C": -2.36, "Bi": -1.81}, "mean_basin_volumes_Å3": {"Sc": 12.3, "C": 17.1, "Bi": 43.4}}, "ground_state": {"method": "r²SCAN", "program": "our DFT code", "energy_above_hull_meV_per_atom": 0, "magnetic_order": "ferromagnetic", "kind_of_order_is_decided_in_this_method": false}, "notes_on_the_results": {"notes": ["The remaining notes are on the crystal's structure and ground state.", "The magnetic order is undecided, since the lowest states are too close to rank with confidence. DFT often gives a metal weak moments that the real one lacks, so this one's may not be real."]}, "run_times": {"this_property": ["Our DFT code, r²SCAN single point with Bader charges (7 atoms, 576 k-points, spin-polarised): 59 s on 4 vCPUs (AMD EPYC)."]}}